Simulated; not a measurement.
{"formula": "C14H12BrNO2", "space_group": "Pc", "property": "effective masses", "method": {"name": "r²SCAN+rVV10 without spin–orbit coupling or phonons, as the bare bands' conductivity masses, averaged over each edge's carriers at 300 K", "program": "The DFT code and BoltzTraP2 26.3.1"}, "notes": ["A carrier's mass is the harmonic mean over directions.", "The distance to the next band is the least at one k-point, among the states within 0.1 eV of the edge.", "A density-of-states mass gives the effective density of states at 300 K, and can lie under the conductivity mass where a band isn't parabolic.", "Values are capped at 50 mₑ. A heavier mass is only rough, and the interpolation's noise can make it far too light.", "Coordinates of k are in the reciprocal axes of the conventional cell.", "The remaining notes are on the crystal's structure and ground state.", "In a crystal of molecules, the gap in r²SCAN+rVV10 was typically 35 to 45% narrower than by G₀W₀ in our tests."], "structure": {"cell": {"a": 12.549, "b": 4.339, "c": 11.818, "beta": 113.32}, "sites": [["C", "2a", 0, 0.018, 0], ["C", "2a", 0.0054, 0.1415, 0.8927], ["C", "2a", 0.1576, 0.3159, 0.5454], ["C", "2a", 0.2423, 0.4708, 0.123], ["C", "2a", 0.2421, 0.3726, 0.237], ["C", "2a", 0.3279, 0.3611, 0.0853], ["C", "2a", 0.3278, 0.1703, 0.31], ["C", "2a", 0.4139, 0.1641, 0.1595], ["C", "2a", 0.4137, 0.0678, 0.2726], ["C", "2a", 0.5903, 0.0967, 0.6954], ["C", "2a", 0.828, 0.3185, 0.9608], ["C", "2a", 0.8323, 0.4421, 0.8545], ["C", "2a", 0.9102, 0.1115, 0.0344], ["C", "2a", 0.9225, 0.3508, 0.8218], ["H", "2a", 0.0751, 0.0794, 0.8649], ["H", "2a", 0.1109, 0.378, 0.7094], ["H", "2a", 0.1625, 0.2663, 0.4571], ["H", "2a", 0.3283, 0.4354, -0.0021], ["H", "2a", 0.3279, 0.0917, 0.3971], ["H", "2a", 0.4789, 0.0896, 0.8318], ["H", "2a", 0.5634, 0.3288, 0.7095], ["H", "2a", 0.6318, -0.0167, 0.785], ["H", "2a", 0.6512, 0.11, 0.651], ["H", "2a", 0.7685, 0.392, 0.2993], ["H", "2a", 0.9055, 0.0172, 0.1171], ["H", "2a", 0.9285, 0.4502, 0.7403], ["O", "2a", 0.1601, 0.4723, 0.2747], ["O", "2a", 0.4947, 0.0783, 0.1152], ["N", "2a", 0.0797, 0.1937, 0.5776], ["Br", "2a", 0.7042, 0.4371, 0.0063]], "relaxed_in": "r²SCAN+rVV10", "starting_structure": "a measured one from the Crystallography Open Database"}, "values": {"electron_mass_mₑ": "over 50", "electron_masses_by_direction_mₑ": {"at 2° from c": "over 50", "along b": "over 50", "at 2° from the normal to the bc plane": "over 50"}, "electron_density_of_states_mass_mₑ": 26, "effective_density_of_conduction_states_at_300_K_per_cm3": 3.3e+21, "conduction_bottom_at": "zone-boundary point k = (0.5, 0.5, 0)", "distance_to_the_next_conduction_band_eV": 0.0, "hole_mass_mₑ": 6.2, "hole_masses_by_direction_mₑ": {"along b": 2.1, "at 7° from the normal to the bc plane": "over 50", "at 7° from c": "over 50"}, "hole_density_of_states_mass_mₑ": 8.3, "effective_density_of_valence_states_at_300_K_per_cm3": 6e+20, "valence_top_at": "zone-boundary point k = (0.5, 0.5, 0)", "distance_to_the_next_valence_band_eV": 0.0}, "ground_state": {"method": "r²SCAN+rVV10", "program": "dft", "energy_above_hull_meV_per_atom": 265, "magnetic_order": "none"}, "notes_on_the_results": {"notes": ["Electrons, whose edge lies at the zone-boundary point k = (0.5, 0.5, 0): 60 mₑ at 2° from c, 96 along b and 130 at 2° from the normal to the bc plane, with a harmonic mean of 87. Their density-of-states mass, with all bands and valleys, is 25.7 mₑ. At the edge's own wavevector, the next band lies 0.01 eV higher. Among the states within 0.1 eV of the edge, that vertical distance falls to zero.", "Holes, whose edge lies at the zone-boundary point k = (0.5, 0.5, 0): 2.14 mₑ along b, 60 at 7° from the normal to the bc plane and 360 at 7° from c, with a harmonic mean of 6.16. Their density-of-states mass, with all bands and valleys, is 8.29 mₑ. At the edge's own wavevector, the next band lies 0.02 eV lower. Among the states within 0.1 eV of the edge, that vertical distance falls to zero.", "The remaining notes are on the crystal's structure and ground state.", "Its volume ends 7% smaller than in the measured structure from which it began. The calculation leaves out thermal and zero-point expansion."], "on_the_method": {"known_error": "We have no test on crystals of molecules or on bands as narrow as its electrons' and holes', whose masses depend strongly on the functional, and whose real carriers often hop as small polarons."}}, "run_times": {"this_property": ["r²SCAN+rVV10 single point with band energies, 5 runs (60 atoms, 18 k-points): from 10 s (bands at 1 k-point) to 4.8 min (bands at 320 k-points) on 16 vCPUs, summing to 8.0 min.", "BoltzTraP2, band interpolation and Boltzmann transport (60 atoms, 4 bands, 90 irreducible k-points): 2 s on 4 vCPUs (AMD EPYC).", "Together these used 2.1 vCPU-hours."]}}